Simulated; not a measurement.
{"formula": "SrGaO2Cl", "space_group": "C2/m", "property": "band gap", "method": {"name": "HSE06, without phonons or spin–orbit coupling, but for the values that name the coupling", "program": "dft", "known_error": "In our tests on crystals other than halides to which it gave 4 to 6 eV, HSE06 missed 14 measured band gaps by 0.4 eV on average, nearly always too narrow, and 28 edges of absorption by as much, either way."}, "notes": ["HSE06's band edges were sought on its k-mesh, at points where the ground state's bands lie at or near their edges, and where its own levels pointed to a narrower gap. So a place that symmetry doesn't fix is usually taken from those bands, and is only rough.", "Coordinates of k are in the reciprocal axes of the conventional cell."], "structure": {"cell": {"a": 9.898, "b": 3.945, "c": 9.346, "beta": 102.5}, "sites": [["Sr", "4i", 0.1047, 0, 0.2875], ["Ga", "4i", 0.361, 0, 0.9983], ["O", "4i", 0.1859, 0, 0.0456], ["O", "4i", 0.4771, 0, 0.8541], ["Cl", "4i", 0.165, 0, 0.6223]], "relaxed_in": "r²SCAN", "starting_structure": "a calculated one from the Open Quantum Materials Database"}, "values": {"band_gap_eV": 5.1, "gap_type": "indirect", "valence_top_at": "near k = (0.04, 0.47, 0.04)", "conduction_bottom_at": "Γ", "least_direct_gap_eV": 5.52, "least_direct_gap_at": "Γ", "band_gap_with_spin_orbit_eV": 5.1}, "ground_state": {"method": "r²SCAN", "program": "dft", "energy_above_hull_meV_per_atom": 24, "band_gap_eV": 4.12, "magnetic_order": "none"}, "notes_on_the_results": {"notes": ["Spin–orbit coupling doesn't change the gap in r²SCAN on this structure, and so is taken not to change HSE06's."]}, "run_times": {"this_property": ["HSE06 single point with band energies, 2 runs (10 atoms, 30 k-points): 5 s (bands at 1 k-point) and 6 s (bands at 4 k-points) on 16 vCPUs (AMD EPYC).", "r²SCAN+SOC single point with band energies (10 atoms, 48 k-points, with a search for the band edges over many further k-points): 6 s on 16 vCPUs (AMD EPYC).", "Together these used 4.5 vCPU-minutes.", "Of these, the runs added for a study of the band edges with spin–orbit coupling (methods run: r²SCAN+SOC) used 96 vCPU-seconds.", "A calculation may also rest on runs that weren't added for it."]}}